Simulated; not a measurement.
{"formula": "Rb2MoS4", "space_group": "Pnma", "property": "effective masses", "method": {"name": "r²SCAN+rVV10 without spin–orbit coupling or phonons, as the bare bands' conductivity masses, averaged over each edge's carriers at 300 K", "program": "The DFT code and BoltzTraP2 26.3.1", "known_error": "In our tests against HSE06 with spin–orbit coupling, r²SCAN's mean masses were 8% off for the electrons of 12 semiconductors and 13% off for the holes of nine, which were mostly too light."}, "notes": ["A carrier's mass is the harmonic mean over directions.", "The distance to the next band is the least at one k-point, among the states within 0.1 eV of the edge.", "The remaining notes are on the crystal's structure and ground state.", "The gap in r²SCAN+rVV10 is typically 20 to 30% too narrow, by our tests."], "structure": {"cell": {"a": 9.619, "b": 6.964, "c": 12.34}, "sites": [["Rb", "4c", 0.0413, 0.25, 0.1654], ["Rb", "4c", 0.3404, 0.25, 0.8909], ["Mo", "4c", 0.2513, 0.25, 0.5733], ["S", "4c", 0.2128, 0.25, 0.3988], ["S", "4c", 0.4757, 0.25, 0.6084], ["S", "8d", 0.1544, 0.5032, 0.6446]], "relaxed_in": "r²SCAN+rVV10", "starting_structure": "a measured one from the Crystallography Open Database"}, "values": {"electron_mass_mₑ": 1.2, "electron_masses_by_direction_mₑ": {"along b": 0.76, "along c": 1.6, "along a": 1.7}, "electron_density_of_states_mass_mₑ": 1.2, "effective_density_of_conduction_states_at_300_K_per_cm3": 3.3e+19, "conduction_bottom_at": "Γ", "distance_to_the_next_conduction_band_eV": 0.12, "hole_mass_mₑ": 1.7, "hole_masses_by_direction_mₑ": {"along b": 0.88, "along c": 2.5, "along a": 5.5}, "hole_density_of_states_mass_mₑ": 2.3, "effective_density_of_valence_states_at_300_K_per_cm3": 8.6e+19, "valence_top_at": "Γ", "distance_to_the_next_valence_band_eV": 0.0}, "ground_state": {"method": "r²SCAN+rVV10", "program": "dft", "energy_above_hull_meV_per_atom": 0, "magnetic_order": "none"}, "run_times": {"this_property": ["r²SCAN+rVV10 single point with band energies, 6 runs (28 atoms, 12 k-points): from 11 s (bands at 20 k-points) to 76 s (bands at 320 k-points) on 16 vCPUs (AMD EPYC), summing to 4.0 min.", "BoltzTraP2, band interpolation and Boltzmann transport (28 atoms, 14 bands, 296 irreducible k-points): 11 s on 4 vCPUs (AMD EPYC).", "Together these used 66 vCPU-minutes."]}}